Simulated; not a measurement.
{"formula": "YCo12B6", "space_group": "R-3m", "property": "vacancy", "of": {"defect": "Co vacancy", "site": ["Co", "18h", 0.0907, 0.9093, 0.3671], "charge": 0}, "method": {"name": "r²SCAN supercell, relaxed in a fixed cell", "program": "dft", "known_error": "In 25 pure metals the vacancy's energy was 0.3 eV from the measured one on average and up to 1.1 eV off; no alloy or metallic compound was checked, and of magnetic compounds only two oxides, whose O vacancies were 0.3 and 0.9 eV too high."}, "notes": ["It is in a ferromagnetic supercell of 76 atoms that repeats every 9.3 Å.", "An element's sites are numbered in the order in which the structure lists them.", "The remaining notes are on the crystal's structure and ground state.", "r²SCAN puts the magnetic metals Cr, Fe and Co too low in energy beside many of their compounds, so one that has been made can seem unstable, most of all where that element is among its competing phases.", "r²SCAN can give a metal moments that are too large, or that the real one lacks, and can choose the wrong order."], "caution": "Some of these results are doubtful; see the notes after them.", "values": {"formation_energy_with_its_atom_put_in_its_element_eV": 1.46, "the_same_with_no_atom_moved_eV": 1.66, "element_as": "ferromagnetic fcc Co (space group Fm-3m, lower in r²SCAN than its usual form)", "change_of_net_moment_muB": -0.5}, "structure": {"cell": {"a": 9.342, "c": 7.358}, "sites": [["Y", "3a", 0, 0, 0], ["Co", "18g", 0.3674, 0, 0.5], ["Co", "18h", 0.0907, 0.9093, 0.3671], ["B", "18h", 0.1493, 0.8507, 0.6199]], "relaxed_in": "r²SCAN", "starting_structure": "a calculated one from the Materials Project"}, "ground_state": {"method": "r²SCAN", "program": "dft", "energy_above_hull_meV_per_atom": 22, "magnetic_order": "ferromagnetic"}, "notes_on_the_results": {"notes": ["Of the sites that DFT relaxed, the cheapest is Co2.", "Relaxing moves the nearest atoms: 3 B by 0.05 Å outwards on average; 6 Co by 0.06 Å inwards on average.", "A learned potential (PET-OMat) gave DFT its first guesses, and found no other low minimum by pushing the atoms around this vacancy. Also relaxed: Co1, 0.56 eV higher (its largest move is B's 0.15 Å). That comparison is only on the relaxation's coarser k-points.", "The crystal lies above a mixture that has elemental Co, so Co's chemical potential in it may be above the element's, which would raise the energy by as much."]}, "run_times": {"this_property": ["The learned potential PET-OMat, relaxations of a supercell with a vacancy (75 atoms, 2 defect positions): 51 s on 16 vCPUs (AMD EPYC).", "r²SCAN relaxation in a fixed cell, 3 runs (25 k-points, spin-polarised): from 2.2 min (75 atoms, 5 steps) to 3.6 min (76 atoms, 4 steps) on 16 vCPUs (AMD EPYC), summing to 8.4 min.", "r²SCAN single point, 4 runs (spin-polarised): from 33 s (19 atoms, 800 k-points) to 8.6 min (75 atoms, 200 k-points) on 16 vCPUs (AMD EPYC), summing to 13 min.", "r²SCAN single point (19 atoms, 100 k-points, spin-polarised): 21 s on 4 vCPUs (AMD EPYC).", "Together these used 5.9 vCPU-hours.", "Its runs, timed or not, include those on the perfect crystal, but not any shared ones behind its element's energy."]}}